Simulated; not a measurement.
{"formula": "Sr2TaO3N", "space_group": "Cmcm", "property": "vacancy", "of": {"defect": "Ta vacancy", "charge": 0}, "method": {"name": "r²SCAN supercell, relaxed in a fixed cell", "program": "dft", "known_error": "In 25 pure metals the vacancy's energy was 0.3 eV from the measured one on average and up to 1.1 eV off, and five vacancies other than O's in compounds with a gap were 0.2 to 1.1 eV too low; no alloy or metallic compound was checked, and of magnetic compounds only two oxides, whose O vacancies were 0.3 and 0.9 eV too high."}, "notes": ["It is in a supercell of 84 atoms that repeats every 11.4 Å.", "In the compound the chemical potential of Ta is at most its element's, and wherever it is lower, the vacancy costs less by as much.", "Only the neutral defect was calculated, though in a crystal with a gap a charged one may cost less.", "The values leave out spin–orbit coupling.", "The remaining notes are on the crystal's structure and ground state.", "The gap in r²SCAN is typically 20 to 30% too narrow, by our tests."], "structure": {"cell": {"a": 12.502, "b": 5.778, "c": 5.718}, "sites": [["Sr", "8g", 0.1444, 0.2299, 0.25], ["Ta", "4c", 0, 0.7319, 0.25], ["O", "4a", 0, 0, 0], ["O", "8g", 0.1604, 0.775, 0.25], ["N", "4b", 0, 0.5, 0]], "relaxed_in": "r²SCAN", "starting_structure": "a calculated one from the Open Quantum Materials Database"}, "values": {"formation_energy_with_its_atom_put_in_its_element_eV": 10.01, "the_same_with_no_atom_moved_eV": 17.18, "element_as": "bcc Ta (space group Im-3m)", "change_of_net_moment_muB": 1.0}, "ground_state": {"method": "r²SCAN", "program": "dft", "energy_above_hull_meV_per_atom": 0, "magnetic_order": "none"}, "notes_on_the_results": {"notes": ["Relaxing moves the nearest atoms: 2 N by 0.11 to 0.75 Å inwards; 4 O by 0.10 to 0.57 Å outwards. That counts only the distance from the site, and the whole move is up to 2.88 Å. The distances that shorten by 0.4 Å or more, to under 3.6 Å, are 1 O–Ta from 4.46 to 1.89 Å, 1 N–N from 2.86 to 1.18 Å, 1 O–Sr from 5.01 to 2.55 Å, 1 O–Sr from 3.16 to 2.70 Å, 1 N–Sr from 4.91 to 2.93 Å, 1 O–Sr from 5.01 to 3.47 Å and 13 more, which may include new bonds. One further Sr atom moves by 0.7 Å.", "The crystal's gap in r²SCAN is 1.39 eV, and the vacancy leaves 1.0 electrons in it, about 0.8 eV above the valence band.", "The vacancy is set against the supercell relaxed without it, which lies 0.06 eV under the undistorted crystal. A learned potential (PET-OMat) gave DFT its first guess. It finds the crystal itself ready to distort, as DFT does, so it didn't look for other minima, and one may be lower. Nine further starting structures for DFT had a new bond or two between the vacancy's anions, or one anion moved into the empty site. One of the second kind gave the lowest form. Its lead over the other forms may include the crystal's own gain. Also relaxed: the same site from a starting structure with bonded anions, 0.06 eV higher (its largest move is O's 3.03 Å, its shortest new contact is N–N at 1.16 Å and its highest filled level lies about 1.4 eV above the valence band); the same site from its first guess, 0.18 eV higher (its largest move is N's 0.84 Å, its shortest new contact is N–N at 1.18 Å and its highest filled level lies about 0.6 eV above the valence band); the same site from a starting structure with an anion in the empty site, 0.28 eV higher (its largest move is N's 1.73 Å, its shortest new contact is N–N at 1.30 Å and its highest filled level lies about 0.6 eV above the valence band); the same site from a starting structure with an anion in the empty site, 3.06 eV higher; the same site from a starting structure with bonded anions, 3.45 eV higher; the same site from the undistorted crystal, 3.93 eV higher; the same site from a starting structure with bonded anions, 4.00 eV higher; the same site from a starting structure with bonded anions, 5.38 eV higher; the same site from a starting structure with bonded anions, 7.24 eV higher."]}, "run_times": {"this_property": ["The learned potential PET-OMat, relaxations of a supercell with a vacancy (83 atoms, 1 defect position): 57 s on 16 vCPUs (AMD EPYC).", "r²SCAN relaxation in a fixed cell, 24 runs (8 k-points): from 68 s (83 atoms, spin-polarised, 8 steps) to 13 min (83 atoms, spin-polarised, 33 steps) on 16 vCPUs (Intel Xeon), summing to 85 min.", "r²SCAN single point, 27 runs: from 47 s (83 atoms, 8 k-points, spin-polarised) to 3.6 min (83 atoms, 16 k-points, spin-polarised) on 16 vCPUs (Intel Xeon), summing to 39 min.", "r²SCAN single point, 2 runs (14 atoms): 9 s (48 k-points) and 21 s (96 k-points) on 4 vCPUs (Intel Xeon).", "Together these used 33 vCPU-hours.", "Its runs, timed or not, include those on the perfect crystal, but not any shared ones behind its element's energy."]}}